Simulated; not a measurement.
{"formula": "InGaSnO5", "space_group": "P2/m", "property": "elastic stiffness", "method": {"name": "r²SCAN, from the stresses under strains of about 1% with the atoms relaxed, at 0 K", "program": "dft", "known_error": "In our tests of r²SCAN on semiconductors and insulators without moments, the bulk modulus was typically 6% from the measured one (167 crystals), and the shear modulus 4%, mostly too high (57)."}, "notes": ["The constants are the independent ones, in Voigt's notation, with x along a and y in the plane of a and b.", "The first three moduli are a polycrystal's, as Hill's means of Reuss's and Voigt's bounds, and they give the sound speeds and the Debye temperature. The hydrostatic bulk modulus is a single crystal's, in the limit of zero pressure. The minimum conductivity is Cahill's estimate of what vibrations alone would carry in the same solid fully disordered, at high temperature, and isn't the crystal's.", "An elastically stable crystal can still have unstable vibrations.", "The values leave out spin–orbit coupling.", "The remaining notes are on the crystal's structure and ground state.", "The gap of an oxide of Zn, Cd, In or tetravalent Sn in r²SCAN is often half the real one."], "structure": {"cell": {"a": 10.911, "b": 3.216, "c": 11.845, "beta": 99.16}, "sites": [["In", "2m", 0.3819, 0, 0.3299], ["In", "2n", 0.3031, 0.5, 0.0766], ["Ga", "2m", 0.4008, 0, 0.8483], ["Ga", "2n", 0.0853, 0.5, 0.2645], ["Sn", "1a", 0, 0, 0], ["Sn", "1c", 0, 0, 0.5], ["Sn", "2n", 0.3095, 0.5, 0.5926], ["O", "2m", 0.0482, 0, 0.334], ["O", "2m", 0.1852, 0, 0.0271], ["O", "2m", 0.3012, 0, 0.706], ["O", "2m", 0.3091, 0, 0.4845], ["O", "2m", 0.4273, 0, 0.1503], ["O", "2n", 0.0035, 0.5, 0.1156], ["O", "2n", 0.1156, 0.5, 0.548], ["O", "2n", 0.2538, 0.5, 0.2567], ["O", "2n", 0.3721, 0.5, 0.9164], ["O", "2n", 0.4953, 0.5, 0.636]], "relaxed_in": "r²SCAN", "starting_structure": "a calculated one from the Materials Project"}, "values": {"bulk_modulus_GPa": 157, "shear_modulus_GPa": 64.5, "young_modulus_GPa": 170, "poisson_ratio": 0.32, "elastically_stable": true, "elastic_constants_GPa": {"C11": 209, "C12": 114, "C13": 113, "C22": 348, "C23": 115, "C33": 217, "C44": 71.1, "C55": 54.7, "C66": 73.2, "C15": 31.2, "C25": -4.5, "C35": 0.8, "C46": -2.2}, "density_g_per_cm3": 6.2, "hydrostatic_bulk_modulus_GPa": 151, "bulk_modulus_bounds_GPa": [151, 162], "shear_modulus_bounds_GPa": [60.5, 68.5], "universal_anisotropy_index": 0.73, "bulk_over_shear_modulus": 2.43, "young_moduli_along_x_y_z_GPa": [121, 262, 143], "linear_compressibilities_along_x_y_z_per_TPa": [3.2, 1.0, 2.41], "longitudinal_sound_speed_km_per_s": 6.25, "transverse_sound_speed_km_per_s": 3.23, "mean_sound_speed_km_per_s": 3.61, "debye_temperature_K": 459, "minimum_lattice_thermal_conductivity_W_per_m_K": 1.3}, "ground_state": {"method": "r²SCAN", "program": "dft", "energy_above_hull_meV_per_atom": 15, "magnetic_order": "none"}, "run_times": {"this_property": ["r²SCAN relaxation in a fixed cell for the elastic constants, 2 runs (32 atoms, 56 k-points): 52 s (5 steps) and 2.6 min (6 steps) on 4 vCPUs.", "r²SCAN relaxation in a fixed cell for the elastic constants (32 atoms, 56 k-points, 5 steps): 4 s on one H100 GPU.", "r²SCAN relaxation in a fixed cell for the elastic constants, 6 runs (32 atoms, 56 k-points): from 18 s (5 steps) to 32 s (4 steps) on 16 vCPUs (AMD EPYC), summing to 2.7 min.", "Together these used 57 vCPU-minutes and 4 s of an H100."]}}